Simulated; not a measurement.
{"formula": "Rb3TaPoSe3", "space_group": "R3m", "property": "refractive index and optical absorption", "method": {"name": "r²SCAN+rVV10 by independent particles, moved to HSE06's gap, without excitons, local fields, phonons or spin–orbit coupling", "program": "dft", "known_error": "In our tests on 54 crystals with direct gaps over 1.2 eV, it missed the refractive index measured below the gap by 3% on average, while Abbe numbers were about a quarter too high, and absorption near the edge was often only half the measured."}, "notes": ["If p, d or f levels of Po form a band edge, spin–orbit coupling mixes them, which can brighten a weak or forbidden transition, though not one that parity forbids.", "The onsets share the error of HSE06's gap. We have no test against measurement on compounds of Po or At, and in our tests on 56 of Tl, Pb or Bi, HSE06 without spin–orbit coupling missed the measured gap by 0.5 eV on average, and was usually too wide.", "Coordinates of k are in the reciprocal axes of the conventional cell.", "The remaining notes are on the crystal's structure and ground state.", "Nearly all the compounds of Po from which the hull is built are copies of like elements' compounds, so a missing competing phase is likelier than usual.", "Without spin–orbit coupling, the gap in r²SCAN+rVV10 of a compound of Pb, Bi or Po can be far wider than the real one, as it is in PbTe and Bi₂Te₃.", "With spin–orbit coupling a gap in r²SCAN+rVV10 is usually too narrow, so it needn't be nearer the real one than the gap without."], "caution": "Some of these results are doubtful; see the notes after them.", "values": {"refractive_index_at_long_wavelengths": 2.18, "electronic_permittivity": 4.75, "refractive_index_at_589_nm": 2.38, "refractive_index_at_589_nm_by_polarisation": {"across c": 2.35, "along c": 2.44}, "birefringence_at_long_wavelengths": 0.041, "birefringence_at_589_nm": 0.091, "abbe_number": 5.8, "onset_of_direct_absorption_at_1_per_μm_eV": 2.77, "onset_above_band_gap_eV": 0.0, "onset_of_direct_absorption_at_10_per_μm_eV": 2.94, "direct_absorption_at_589_nm_per_μm": 0, "efficiency_of_an_ideal_solar_cell_0.5_μm_thick_by_direct_absorption_percent": 7.5}, "structure": {"cell": {"a": 11.247, "c": 8.173}, "sites": [["Rb", "9b", 0.1478, 0.8522, 0], ["Ta", "3a", 0, 0, 0.6233], ["Po", "3a", 0, 0, 0.286], ["Se", "9b", 0.218, 0.782, 0.3899]], "relaxed_in": "r²SCAN+rVV10", "starting_structure": "a guess, made by putting other elements into another crystal's structure, with its cell estimated from like compounds, by learned potentials and a fit to DFT's volumes"}, "ground_state": {"method": "r²SCAN+rVV10", "program": "dft", "energy_above_hull_meV_per_atom": 37, "magnetic_order": "none"}, "notes_on_the_results": {"notes": ["Every transition is moved up by 0.49 eV, which makes the least direct gap 2.77 eV, as in HSE06. That is also its band gap.", "The transition across r²SCAN+rVV10's least direct gap, at the zone-boundary point k = (0, 1, 0.5), is weak: its Kane energy 2|p|²/m is 0.98 eV, as a mean over polarisations (0.55 across c and 1.8 along c). Several states lie at each end, and the Kane energy is summed over those at one end. The first transition at that point whose mean Kane energy is 1 eV or more lies 0.97 eV higher.", "Up to 10 eV, the mean ε₂, smoothed by 0.1 eV, has 5 peaks, of which the lowest in energy and the most prominent are 5.2 at 3.4 eV, 7.0 at 4.4 eV, 6.0 at 5.1 eV and 6.4 at 6.9 eV.", "Sunlight (AM1.5G) offers 3.4 mA/cm² above the band gap of 2.77 eV, of which a film 500 nm thick on a mirror, with no reflection at its front, absorbs 3.3. With only the radiative loss of a perfect absorber with that gap, a film's efficiency would be 7.5%.", "Spin–orbit coupling, which is left out, narrows the least direct gap by 0.47 eV, and may move the onsets by as much. The Abbe number would be lower, with the edge so near to blue light. A solar cell's efficiency could be far from this one."]}, "run_times": {"this_property": ["HSE06 single point with band energies (8 atoms, 28 k-points, bands at 2 k-points): 40 s on 16 vCPUs (Intel Xeon).", "r²SCAN+rVV10 single point with independent-particle optics, 2 runs (8 atoms, 4×4×4 k-mesh): 52 s (1 k-point for the optics, 23 empty bands) and 5.8 min (56 empty bands, k·p interpolation between the k-points) on 4 vCPUs (Intel Xeon).", "Together these used 37 vCPU-minutes."]}}